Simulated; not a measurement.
{"film": "amorphous In–Ga oxide (In:Ga = 1:5)", "defect": "an added O₂ molecule", "method": "Plane-wave PAW DFT in our DFT code, at the one k-point (¼, ¼, ¼) and at the film's own fixed lattice. r²SCAN found the structures, with the middle of a smooth cutoff at 330 eV in the searches and then at 540 eV. HSE06, DD-PBE0 and HISS are single points at those structures, at 510 eV. DD-PBE0 has 1/ε∞ = 0.298 of exact exchange, by the film's calculated ε∞, and HISS is a double range-separated hybrid. An even number of electrons was relaxed without spin, and then tested for a lower magnetic state in r²SCAN, but not in the hybrids. \"HSE06, relaxed\" is no single point, but has each structure converged again in HSE06. At each charge DFT relaxed starting structures about the site. Where a first round of those gave a form of the wanted sort, with an even number of electrons, a learned potential proposed more. The lowest form of that sort was taken, which needn't be the lowest in the cell. Where hops were searched, it then settled, step by step, into any lower minimum that it reaches with its charge kept, either over less than 0.2 eV or, if that minimum is no hop away, by a way no higher than its lowest hop. The film wasn't annealed about it. The two added O stay bonded: as a molecule at 0, a superoxide at −1 and a peroxide at −2. Unlike other even forms, the molecule was relaxed with spin, as a triplet, and has to keep at least 1.4 of its spin of 2 on its own atoms. Two separate added O may lie lower, and so may the charge −4, as two oxide ions. The first starts lay within about 3.5 Å of the chosen O, and were followed wherever they relaxed to. No dispersion correction was added, which would lower a molecule's energy in the film. Its turning and rattling are treated as harmonic vibrations, which is crude in a wide void. A formation energy has the Fermi level at the same method's conduction edge, counts O from ½O₂ at rest, and has Kumagai and Oba's correction for a charge's images. A level (q/q′) is the Fermi level at which those charges' lowest forms tie. Unless they say otherwise, levels are counted from the same method's conduction edge in the perfect cell, with its atoms at rest, so a positive one is in the band. The valence edge is that cell's highest filled level, and a level under it means that the holes would rather be in the band. Two charges' forms may lie at different places, and what is calculated from both then includes the energy of that move. A site that has no such form, as one that traps nothing, has no value. Two sites that lead to one form count once. Each quantity is over the sites that have it in all the methods shown, if there are at least four, and a method that lacks over a fifth of its sites isn't shown. Any groups are by the metals about the defect's anion, or for a level or a filling about the O that was taken out.", "film's_making": "The film is modelled by 8 cubic, periodic and stoichiometric cells of 180 atoms, with no surface and no hydrogen of their own. A learned potential cooled each from a melt, at 10 K/ps from 1,900 to 700 K, at no pressure. r²SCAN relaxed the cells to zero pressure, though a cube keeps a shear stress of about 1 GPa, and aged them: it put a vacancy (neutral, and +2) or a proton at each O, or a hydride beside each metal atom, relaxed, undid that and relaxed again, and kept any form that was over 0.04 eV lower with no O–O or metal–metal bond. A wider search can still find lower ones. A sputtered or ALD film isn't made so, and its structure may differ.", "known_errors": {"levels": "At 30 sites of ten such defects in three compositions, r²SCAN's search was repeated with up to twice the starts and other random shakes. Of their 55 forms, 51 kept their energy within 0.05 eV. The other four differed by 0.3 to 0.5 eV (20 to 35% of r²SCAN's mean gap), two each way, so a search can miss a lower form. In cells four times as large, relaxed again in r²SCAN at the lower cutoff and with no new search, 55 formation energies moved by 0.13 eV, and 39 levels by 0.12 (root mean squares; both about 9% of that gap). Those of charged added O, of two holes and of two trapped electrons moved by up to 0.5. At the same structures, 16 r²SCAN levels differed in VASP by 0.04 eV, and 47 formation energies by 0.08 (root mean squares; 3 and 6% of that gap). From each method's conduction edge, 27 two-electron levels of added O, and of N, F or Cl in an O's place, lay on average 0.60 eV higher in r²SCAN than in the RPA with G₀W₀'s edge, and 0.42 higher in HSE06 (20 and 14% of G₀W₀'s gap). DD-PBE0's and HISS's differed from the RPA's by 2 and 4% of it (root mean squares)."}, "lab_check": {"levels": "No energy or level of this defect in an amorphous film was compared with a measurement, so those and their trends with composition are unchecked. We found no sound measured energy of a peroxide of In, Ga or Zn. In crystals, the enthalpies of making Li₂O₂, SrO₂ and BaO₂ from their metals' oxides and O₂ were compared with measured ones, at 298 K and with r²SCAN's harmonic modes. HSE06's were too high by 0.29 eV for each added O (a root mean square; 49% of their size), which misses our bar of 0.2 eV, DD-PBE0's by 49%, HISS's by 41% and r²SCAN's by 27%. HSE06's changes between metals were off by 17% of the measured changes, within our bar of 50%. HSE06's gap of amorphous InGaZnO₄ is 21% under measured ones, and DD-PBE0's and HISS's are 8 to 9% over."}, "density_g/cm³": 5.5, "sites": "8 in 8 cells, each an O that was chosen beside its cell's widest void", "of_which_had_their_hops_searched,_and_so_could_settle_lower": 8, "mean_gap_eV": {"r²SCAN": 2.0, "HSE06": 3.12, "DD-PBE0": 4.31, "HISS": 4.13, "HSE06, relaxed": 3.16}, "sites_with_a_form_from_r²SCAN's_search,_by_charge": {"0": 8, "−1": 8, "−2": 8}, "sites_with_both_even_charges,_by_the_stablest_at_the_conduction_edge": {"r²SCAN": {"−2": 8}, "HSE06": {"−2": 8}, "DD-PBE0": {"−2": 8}, "HISS": {"−2": 8}, "HSE06, relaxed": {"−2": 8}}, "the level (0/−2) from the conduction edge, in eV": {"sites": 8, "mean": {"r²SCAN": -0.67, "HSE06": -0.88, "DD-PBE0": -1.37, "HISS": -1.3, "HSE06, relaxed": -0.92}, "standard_deviation": {"r²SCAN": 0.12, "HSE06": 0.14, "DD-PBE0": 0.14, "HISS": 0.16, "HSE06, relaxed": 0.14}, "least": {"r²SCAN": -0.81, "HSE06": -1.07, "DD-PBE0": -1.57, "HISS": -1.51, "HSE06, relaxed": -1.08}, "most": {"r²SCAN": -0.5, "HSE06": -0.71, "DD-PBE0": -1.19, "HISS": -1.06, "HSE06, relaxed": -0.75}}, "the level (0/−1) from the conduction edge, in eV": {"sites": 8, "mean": {"r²SCAN": -0.83, "HSE06": -1.07, "DD-PBE0": -1.57, "HISS": -1.53, "HSE06, relaxed": -1.1}, "standard_deviation": {"r²SCAN": 0.28, "HSE06": 0.31, "DD-PBE0": 0.31, "HISS": 0.32, "HSE06, relaxed": 0.3}, "least": {"r²SCAN": -1.1, "HSE06": -1.44, "DD-PBE0": -1.96, "HISS": -1.96, "HSE06, relaxed": -1.44}, "most": {"r²SCAN": -0.29, "HSE06": -0.49, "DD-PBE0": -0.98, "HISS": -0.93, "HSE06, relaxed": -0.52}}, "the level (−1/−2) from the conduction edge, in eV": {"sites": 8, "mean": {"r²SCAN": -0.52, "HSE06": -0.7, "DD-PBE0": -1.18, "HISS": -1.08, "HSE06, relaxed": -0.74}, "standard_deviation": {"r²SCAN": 0.14, "HSE06": 0.12, "DD-PBE0": 0.11, "HISS": 0.12, "HSE06, relaxed": 0.12}, "least": {"r²SCAN": -0.86, "HSE06": -0.94, "DD-PBE0": -1.39, "HISS": -1.23, "HSE06, relaxed": -0.97}, "most": {"r²SCAN": -0.4, "HSE06": -0.57, "DD-PBE0": -1.05, "HISS": -0.92, "HSE06, relaxed": -0.6}}, "the correlation energy U, which is the second electron's level less the first's, in eV": {"sites": 8, "mean": {"r²SCAN": 0.31, "HSE06": 0.37, "DD-PBE0": 0.39, "HISS": 0.45, "HSE06, relaxed": 0.36}, "standard_deviation": {"r²SCAN": 0.38, "HSE06": 0.37, "DD-PBE0": 0.37, "HISS": 0.36, "HSE06, relaxed": 0.36}, "least": {"r²SCAN": -0.57, "HSE06": -0.45, "DD-PBE0": -0.41, "HISS": -0.27, "HSE06, relaxed": -0.45}, "most": {"r²SCAN": 0.6, "HSE06": 0.74, "DD-PBE0": 0.78, "HISS": 0.88, "HSE06, relaxed": 0.71}}, "the formation energy at charge 0, in eV": {"sites": 8, "mean": {"r²SCAN": 0.64, "HSE06": 1.07, "DD-PBE0": 1.05, "HISS": 1.0, "HSE06, relaxed": 1.06}, "standard_deviation": {"r²SCAN": 0.29, "HSE06": 0.3, "DD-PBE0": 0.29, "HISS": 0.28, "HSE06, relaxed": 0.29}, "least": {"r²SCAN": 0.18, "HSE06": 0.63, "DD-PBE0": 0.64, "HISS": 0.63, "HSE06, relaxed": 0.63}, "most": {"r²SCAN": 1.1, "HSE06": 1.51, "DD-PBE0": 1.44, "HISS": 1.38, "HSE06, relaxed": 1.49}}, "the formation energy at charge −1, in eV": {"sites": 8, "mean": {"r²SCAN": -0.19, "HSE06": 0.0, "DD-PBE0": -0.52, "HISS": -0.53, "HSE06, relaxed": -0.03}, "standard_deviation": {"r²SCAN": 0.32, "HSE06": 0.32, "DD-PBE0": 0.32, "HISS": 0.31, "HSE06, relaxed": 0.32}, "least": {"r²SCAN": -0.77, "HSE06": -0.56, "DD-PBE0": -1.05, "HISS": -1.03, "HSE06, relaxed": -0.59}, "most": {"r²SCAN": 0.14, "HSE06": 0.34, "DD-PBE0": -0.19, "HISS": -0.21, "HSE06, relaxed": 0.29}}, "the formation energy at charge −2, in eV": {"sites": 8, "mean": {"r²SCAN": -0.71, "HSE06": -0.7, "DD-PBE0": -1.7, "HISS": -1.61, "HSE06, relaxed": -0.77}, "standard_deviation": {"r²SCAN": 0.35, "HSE06": 0.34, "DD-PBE0": 0.33, "HISS": 0.32, "HSE06, relaxed": 0.33}, "least": {"r²SCAN": -1.27, "HSE06": -1.22, "DD-PBE0": -2.18, "HISS": -2.02, "HSE06, relaxed": -1.28}, "most": {"r²SCAN": -0.26, "HSE06": -0.29, "DD-PBE0": -1.28, "HISS": -1.17, "HSE06, relaxed": -0.36}}}